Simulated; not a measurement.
{"formula": "WCr2Al", "space_group": "Fm-3m", "property": "plasma frequency and Fermi velocity", "method": {"name": "r²SCAN", "program": "The DFT code and BoltzTraP2 26.3.1", "known_error": "In our tests on 28 metals, its plasma frequencies missed the measured ones by 13% in the median and were mostly too high, most of all in the magnets Fe and FeSn, at 1.7 and 2.6 times the measured."}, "notes": ["BoltzTraP2 interpolated the bands from 2024 irreducible k-points. The sums over the Fermi surface are at 300 K, without spin–orbit coupling. The plasma frequency is Drude's, unscreened. All electrons are taken to have one mean free path λ, which isn't calculated. Correlations that make electrons heavier are left out.", "These are the figures of the magnetic order that is given, and can change much with that order.", "The remaining notes are on the crystal's structure and ground state.", "r²SCAN puts the magnetic metals Cr, Fe and Co too low in energy beside many of their compounds, so one that has been made can seem unstable, most of all where that element is among its competing phases.", "The magnetic orders were compared without spin–orbit coupling, which is strong on W, and can change which is lowest.", "r²SCAN can give a metal moments that are too large, or that the real one lacks, and can choose the wrong order."], "values": {"plasma_frequency_eV": 1.7, "rms_fermi_velocity_1e5_m_per_s": 4.25, "resistivity_times_mean_free_path_1e-16_ohm_m2": 76.0, "spin_polarisation_of_current_percent": -100}, "structure": {"cell": {"a": 6.022}, "sites": [["W", "4a", 0, 0, 0], ["Cr", "8c", 0.25, 0.25, 0.25], ["Al", "4b", 0.5, 0.5, 0.5]], "relaxed_in": "r²SCAN", "starting_structure": "a calculated one from the Alexandria database"}, "ground_state": {"method": "r²SCAN", "program": "dft", "energy_above_hull_meV_per_atom": 62, "magnetic_order": "ferrimagnetic"}, "notes_on_the_results": {"notes": ["The mean plasma frequency is 0.05 eV for the majority spin and 1.70 eV for the minority spin, which add in squares. In these sums the two spins have 0.00 and 0.08 states per eV and atom. With one relaxation time, the current's spin polarisation is 100%, in favour of the minority spin."]}, "run_times": {"this_property": ["r²SCAN single point with band energies, 7 runs (4 atoms, 16×16×16 k-mesh, spin-polarised): from 14 s (bands at 145 k-points) to 26 s (bands at 320 k-points) on 4 vCPUs (AMD EPYC), summing to 2.4 min.", "r²SCAN single point with band energies, 3 runs (4 atoms, 16×16×16 k-mesh, spin-polarised): from 8 s to 9 s (both of those: bands at 1,012 k-points) on 16 vCPUs (AMD EPYC), summing to 26 s.", "BoltzTraP2, band interpolation and Boltzmann transport, 5 runs (4 atoms, 7 bands): from 5 s (56 irreducible k-points) to 74 s (2,024 irreducible k-points) on 4 vCPUs (AMD EPYC), summing to 1.9 min.", "Together these used 24 vCPU-minutes."]}}